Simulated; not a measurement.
{"formula": "Ag2HgGeS4", "space_group": "Pc", "property": "electric field gradients and quadrupole couplings", "method": {"name": "r²SCAN", "program": "dft", "known_error": "These runs use's own PAW data, which differ from the ground state's."}, "notes": ["The gradients are for atoms at rest. Vzz is the tensor's principal value of largest size. A coupling is the size of eQVzz/h, for the isotope's tabulated quadrupole moment Q (Stone, IAEA, INDC(NDS)-0833, 2021). A site's number counts its element's sites in the structure's order.", "Spin–orbit coupling is left out, which can move the gradients at and beside Hg. In our tests it moved some heavy elements' by next to nothing, and Bi's in Bi₂Se₃ by over half.", "We haven't compared a gradient at Hg with measurement, so the known error doesn't cover it.", "The remaining notes are on the crystal's structure and ground state.", "r²SCAN puts Cu's and Ag's filled d levels too high, so such a compound's gap is typically 0.6 to 1.1 eV too narrow, and can close."], "caution": "Some of these results are doubtful; see the notes after them.", "structure": {"cell": {"a": 6.658, "b": 6.929, "c": 10.403, "beta": 129.44}, "sites": [["Ag", "2a", 0, 0.1519, 0], ["Ag", "2a", 0.2277, 0.3165, 0.7536], ["Hg", "2a", 0.72, 0.3112, 0.2379], ["Ge", "2a", 0.4901, 0.1825, 0.4973], ["S", "2a", 0.1584, 0.1833, 0.4998], ["S", "2a", 0.3668, 0.3327, 0.2669], ["S", "2a", 0.6074, 0.1175, 0.9919], ["S", "2a", 0.8268, 0.3297, 0.7282]], "relaxed_in": "r²SCAN", "starting_structure": "a calculated one from the Materials Project"}, "values": {"sites": {"Ag1": {"Vzz_1e21_V_per_m2": 3.04, "asymmetry": 0.3}, "Ag2": {"Vzz_1e21_V_per_m2": 4.12, "asymmetry": 0.82}, "Hg": {"Vzz_1e21_V_per_m2": 9.43, "asymmetry": 0.98, "isotope": "201Hg", "quadrupole_coupling_size_MHz": 88.3, "highest_NQR_line_MHz": 50.7}, "Ge": {"Vzz_1e21_V_per_m2": 0.71, "asymmetry": 0.19, "isotope": "73Ge", "quadrupole_coupling_size_MHz": 3.37, "highest_NQR_line_MHz": 0.56}, "S1": {"Vzz_1e21_V_per_m2": 13.5, "asymmetry": 0.49, "isotope": "33S", "quadrupole_coupling_size_MHz": 22.7, "highest_NQR_line_MHz": 11.8}, "S2": {"Vzz_1e21_V_per_m2": 11.4, "asymmetry": 0.71, "isotope": "33S", "quadrupole_coupling_size_MHz": 19.1, "highest_NQR_line_MHz": 10.3}, "S3": {"Vzz_1e21_V_per_m2": 11.7, "asymmetry": 0.64, "isotope": "33S", "quadrupole_coupling_size_MHz": 19.6, "highest_NQR_line_MHz": 10.4}, "S4": {"Vzz_1e21_V_per_m2": 11.8, "asymmetry": 0.63, "isotope": "33S", "quadrupole_coupling_size_MHz": 19.7, "highest_NQR_line_MHz": 10.5}}}, "ground_state": {"method": "r²SCAN", "program": "dft", "energy_above_hull_meV_per_atom": 0, "magnetic_order": "none"}, "notes_on_the_results": {"notes": ["Where the asymmetry is near 1, Vzz's sign and axis say little."]}, "run_times": {"this_property": ["r²SCAN single point with electric field gradients (16 atoms, 120 k-points): 3.1 min on 4 vCPUs (Intel Xeon)."]}}